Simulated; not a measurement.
{"formula": "ErAgSe2", "space_group": "P2_12_12_1", "property": "band gap", "method": {"name": "HSE06, without phonons or spin–orbit coupling", "program": "our DFT code", "known_error": "In our tests on 80 compounds of Cu or Ag, HSE06 missed the measured gap by 0.35 eV on average, and was usually too narrow."}, "notes": ["Real 4f levels can lie within the gap, and absorb light below it.", "The remaining notes are on the crystal's structure and ground state.", "A real form can lie above another if it is made at high pressure or temperature. DFT can also misrank two forms, as r²SCAN puts rutile above anatase, and hcp Co above bcc.", "Er is calculated as trivalent, with its 4f electrons held in the core, so their moment and levels are left out. Its PAW file is pslibrary's, regenerated with an added f projector that was set by agreement with VASP."], "values": {"band_gap_eV": 2.03, "gap_type": "direct", "valence_top_at": "Γ", "conduction_bottom_at": "Γ", "least_direct_gap_eV": 2.03}, "structure": {"cell": {"a": 4.189, "b": 6.805, "c": 13.664}, "sites": [["Ag", "4a", -0.0088, 0.2073, 0.1248], ["Er", "4a", 0.227, 0.2081, 0.3718], ["Se", "4a", 0.2323, 0.4868, 0.5269], ["Se", "4a", 0.227, 0.087, 0.726]], "relaxed_in": "r²SCAN", "starting_structure": "a measured one from the Crystallography Open Database"}, "ground_state": {"method": "r²SCAN", "program": "our DFT code", "energy_above_hull_meV_per_atom": 6, "band_gap_eV": 1.59, "magnetic_order_without_4f_moments": "none"}, "notes_on_the_results": {"notes": ["The remaining notes are on the crystal's structure and ground state.", "The crystal lies 6 meV per atom above another structure of this formula, one built by analogy with a form of ErAgTe₂, in space group P-42_1m."]}, "run_times": {"this_property": ["Our DFT code, HSE06 single point with band energies (16 atoms, 24 k-points, bands at 5 k-points): 4.2 min on 16 vCPUs (AMD EPYC)."]}}